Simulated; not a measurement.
{"formula": "YCo2Al5", "space_group": "Immm", "property": "relaxed structure and formation energy", "method": {"name": "r²SCAN", "program": "dft", "known_error": "On alloys and other crystals with few anions or none in our tests, it missed measured formation enthalpies by 0.05 eV per atom and volumes by 1.5% on average. Its competing phases and elements may have used any of our builds. Put on one zero, their energies agreed within 0.13 meV per atom in nine of ten, but about one magnetic run in fifty ended in another state."}, "notes": ["A learned potential took the relaxation's first steps, and DFT finished it. No distortion of lower symmetry was looked for, except any that an order of spins or orbitals brings, so the crystal may be unstable against one.", "The hull is built from a list of measured and predicted phases of these elements, in the same method. Most of those were relaxed by a learned potential and then loosely by DFT, which in a few left the potential's cell as it was.", "In our tests the cohesive energies of 22 transition metals missed by 0.4 eV per atom on average, and a compound carries its elements' errors in proportion.", "The states at the Fermi level are averaged over about 0.1 eV.", "A label such as Al1 counts that element's sites, in the structure's order.", "The formation energy is relative to hcp Y (ferromagnetic in r²SCAN, unlike the real metal; the moments lower that metal by about 40 meV per Y atom), ferromagnetic fcc Co (lower in r²SCAN than its usual form) and fcc Al.", "Our list of phases has no other structure of this formula, so none was compared.", "r²SCAN puts the magnetic metals Cr, Fe and Co too low in energy beside many of their compounds, so one that has been made can seem unstable, most of all where that element is among its competing phases. In our tests, the formation energies of CoSb, Co₂P, Zr₂Co, HfCo₂, FeGe, FeSi and Cr₃Si lay about 0.1 to 0.2 eV per atom above measured ones, but those of Pt's alloys with Cr or Fe (CrPt₃, FePt, FePt₃ and Fe₃Pt) lay about as far below."], "values": {"formation_energy_eV_per_atom": -0.439, "energy_above_hull_meV_per_atom": 96, "cohesive_energy_eV_per_atom": 4.38, "band_gap_eV": 0.0, "states_at_fermi_level_per_eV_per_atom": 0.54, "unenhanced_sommerfeld_coefficient_mJ_per_K2_per_mol_of_atoms": 1.27, "density_g_per_cm3": 4.41, "volume_Å3_per_atom": 16.1, "magnetic_order": "none", "dimensions_of_bonding": 3, "is_polar": false, "nearest_neighbours_Å": {"Co–Al": 2.26, "Y–Co": 3.13}, "neighbours": {"Y": "4 Co at 3.13 Å, 14 Al (8 at 3.29, 4 at 3.46 and 2 at 3.50 Å) and 2 Y at 3.89 Å", "Co": "7 Al (1 at 2.26, 2 at 2.37 and 4 at 2.47 Å) and 2 Y at 3.13 Å", "Al1": "2 Co at 2.26 Å (180° apart), 8 Al at 2.81 Å and 2 Y at 3.50 Å", "Al2": "3 Co (1 at 2.37 and 2 at 2.47 Å), 6 Al at 2.66 to 3.05 Å and 3 Y (2 at 3.29 and 1 at 3.46 Å)"}, "shortest_distances_of_other_pairs_Å": {"Co–Co": 3.89}, "lowest_mixture_of_other_formulas": [{"formula": "Y2Co3Al9", "space_group": "Cmcm", "share_of_atoms": 0.875, "formation_energy_eV_per_atom": -0.534, "structure_is_from": "the Materials Project"}, {"formula": "CoAl", "space_group": "Pm-3m", "share_of_atoms": 0.125, "formation_energy_eV_per_atom": -0.537, "structure_is_from": "the Materials Project"}], "energy_above_that_mixture_meV_per_atom": 96}, "structure": {"cell": {"a": 3.895, "b": 7.009, "c": 9.435}, "sites": [["Y", "2a", 0, 0, 0], ["Co", "4j", 0.5, 0, 0.26], ["Al", "2d", 0.5, 0, 0.5], ["Al", "8l", 0, 0.1896, 0.3384]], "relaxed_in": "r²SCAN", "before_relaxation": {"source": "a calculated one from the Alexandria database", "space_group": "Immm", "cell": {"a": 3.908, "b": 7.061, "c": 9.507}, "sites": [["Y", "2a", 0, 0, 0], ["Co", "4j", 0.5, 0, 0.2591], ["Al", "2d", 0.5, 0, 0.5], ["Al", "8l", 0, 0.1903, 0.3396]]}}, "notes_on_the_results": {"notes": ["No lower state came from starting with parallel or opposed spins."]}, "run_times": {"relaxation_and_ground_state": ["The learned potential PET-OMat, first guess at the structure, which DFT may not use (8 atoms): 11 s on 4 vCPUs (AMD EPYC).", "r²SCAN single point, 7 runs (8 atoms): from 7 s (288 k-points, light settings) to 28 s (288 k-points, spin-polarised, light settings) on 4 vCPUs (Intel Xeon), summing to 96 s.", "r²SCAN single point, 4 runs (16 atoms, 144 k-points, spin-polarised, light settings): 6 to 28 s each on 16 vCPUs, summing to 74 s.", "r²SCAN relaxation (8 atoms, 288 k-points, 5 steps): 7 s on 16 vCPUs (Intel Xeon).", "r²SCAN single point with band energies (8 atoms, 360 k-points, bands at 286 k-points): 12 s on 16 vCPUs (Intel Xeon).", "Together these used 32 vCPU-minutes."]}}